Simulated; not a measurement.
{"formula": "Sb2Se3", "space_group": "Pnma", "property": "point defect", "of": {"defect": "interstitial Sb"}, "method": {"name": "HSE06 supercell at one k-point, with the atoms held where r²SCAN+rVV10 left them after a search in PBEsol, and corrected for its size", "program": "VASP 6.6.1, with our DFT code for the band gap and the permittivities, our DFT code for the step to the valence-band top, and pydefect 0.10.1 for the correction", "known_error": "This sort of defect wasn't checked systematically, but donors' levels deeper than 0.1 eV were 0.3 eV from measured ones on average, and anion vacancies' 0.5 eV. Any check of this hybrid's levels against measurement, here or in the notes, used r²SCAN's step from the supercell's highest filled level to the valence-band top. None was repeated with the hybrid's own step, which is used here. That step is calculated in our DFT code, and is taken to be the same in VASP."}, "notes": ["Charges from +3 to −1 were calculated, in a supercell of 60 atoms whose images lie 11.5 Å apart. There, at one mean-value k-point, away from Γ, VASP relaxed 22 defect structures with PBEsol, and then, with r²SCAN+rVV10, the best at each charge that the defect held. A relaxation stops, often at its first step in the second functional, once it is predicted to gain under 4 meV more in the first or 8 meV in the second, and that gain is counted. One that runs out of steps may have up to 50 meV left. The size correction (after Kumagai and Oba) uses a static permittivity of 11.5 to 16.3 by axis.", "Each charge's spin was chosen at a k-point that splits degenerate levels, and in PBEsol unless another came close there, so a higher one may be the true one. Only its likeliest places were calculated, so a lower one may have been missed. Only the nearest neighbours are listed, so longer bonds may be left out.", "The remaining notes are on the crystal's structure and ground state.", "A crystal with this formula and space group has been made, but this one began from another, predicted structure, and needn't have the same arrangement of atoms.", "Without spin–orbit coupling, a narrow gap in r²SCAN+rVV10 of a compound of Sb, Te, Hg or Tl can be too wide as well as too narrow."], "caution": "Some of these results are doubtful; see the notes after them.", "values": {"host_band_gap_eV": 0.89, "stable_charges": [3, 1, 0, -1], "further_charges_may_be_stable": true, "transition_levels": [{"charges": "+3/+1", "above_valence_band_eV": 0.04, "below_conduction_band_eV": 0.84}, {"charges": "+1/0", "above_valence_band_eV": 0.86, "below_conduction_band_eV": 0.03}, {"charges": "0/-1", "above_valence_band_eV": 0.86, "below_conduction_band_eV": 0.02}]}, "structure": {"cell": {"a": 12.557, "b": 3.818, "c": 12.446}, "sites": [["Sb", "4c", 0.0339, 0.25, 0.2383], ["Sb", "4c", 0.2453, 0.25, 0.442], ["Se", "4c", 0.1109, 0.25, 0.961], ["Se", "4c", 0.2403, 0.25, 0.2336], ["Se", "4c", 0.485, 0.25, 0.8837]], "relaxed_in": "r²SCAN+rVV10", "starting_structure": "a calculated one from the Alexandria database"}, "ground_state": {"method": "r²SCAN+rVV10", "program": "our DFT code", "energy_above_hull_meV_per_atom": 67, "magnetic_order": "none"}, "notes_on_the_results": {"notes": ["The perfect crystal gains by a distortion that a defect or a carrier set off in another calculation, so it is probably unstable at 0 K, and these numbers are for the undistorted form.", "VASP then ran HSE06 on five of the defect's structures and on the perfect cell, with the atoms held. Those are the states that were stable in r²SCAN or might become so, and the hybrid hasn't tested any other charge. The valence-band top is the perfect cell's highest level, moved by HSE06's own step from its k-point to the true top, and the gap of 0.9 eV is HSE06's by our DFT code. These values leave out spin–orbit coupling, which narrows the ground state's gap by 0.07 eV. The step from the perfect cell's highest filled level to the valence-band top is 0.24 eV, by two HSE06 runs in our DFT code on r²SCAN+rVV10's structures: the perfect supercell at its one k-point, and the crystal's own cell on a k-mesh. Having only one k-point shifts that level, usually downwards through the exact exchange, and counting the step from it cancels that error.", "As the Fermi level rises through the gap, the defect's charge goes from +3 to +1, then 0, then −1. (+3/+1) lies 0.04 eV above the valence-band top and 0.84 eV below the conduction-band bottom. It takes more than one electron at once (negative U), and there the charge +2 lies 0.15 eV higher. (+1/0) lies 0.86 eV above the valence-band top and 0.03 eV below the conduction-band bottom. (0/−1) lies 0.86 eV above the valence-band top and 0.02 eV below the conduction-band bottom.", "Counting from the valence-band top, the study from r²SCAN+rVV10's energies, in the same gap, has (+3/+1) at 0.04 eV; (+1/0) at 0.75 eV.", "At a charge of +3, it has 3 Se at 2.61 to 2.66 Å and 1 Sb at 3.08 Å. At a charge of +1, it has 4 Se at 2.69 to 3.15 Å and 3 Sb at 3.01 to 3.18 Å. At a charge of 0, with one unpaired electron and 41% of the atoms' spin on two Sb, it has 3 Se at 2.58 to 3.08 Å and 2 Sb at 3.04 to 3.10 Å, and one Sb atom has moved 0.7 Å away from it. At a charge of −1, it has 1 Se at 2.55 Å and 2 Sb at 2.91 Å, and one Sb atom has moved 0.9 Å away from it.", "At a charge of +3, +1 and −1 at least one starting structure didn't settle, or rearranged the whole cell, and is left out. That near the valence-band top, and at so high a charge, (+3/+1) may not lie in the gap at all, given the error of the correction for the cell's size. The search stops at a charge of +3, though the defect has more electrons to lose. So a level may be missing where the Fermi level is low. Not every starting structure settled in the search for a distortion that traps an electron at a charge of +3, so a lower state at a charge of +2 may have been missed.", "The charge 0 is stable by only 0.01 eV, which is within this method's error, so it may not be stable at all. The level (0/−1) lies so near the conduction-band bottom that the charge −1 may not be stable.", "The remaining notes are on the crystal's structure and ground state.", "The crystal lies 67 meV per atom above another structure of this formula, a measured one (COD 1537807) in space group Pnma too but with its atoms arranged differently."]}, "run_times": {"this_property": ["Our DFT code, r²SCAN single point (20 atoms, 20 k-points): 20 s on 4 vCPUs (AMD EPYC).", "Our DFT code, r²SCAN single point (20 atoms, 90 k-points): 13 s on 16 vCPUs (AMD EPYC).", "Our DFT code, r²SCAN single point with band energies (20 atoms, 40 k-points, bands at 74 k-points): 32 s on 16 vCPUs (AMD EPYC).", "Our DFT code, r²SCAN single point with band energies, 2 runs (20 atoms, bands at 4 k-points): 17 s (32 k-points) and 30 s (40 k-points) on 4 vCPUs (AMD EPYC).", "Our DFT code, HSE06 single point with band energies (20 atoms, 32 k-points, bands at 1 k-point): 3.0 min on 32 vCPUs (AMD EPYC).", "Our DFT code, r²SCAN DFPT Γ-point phonons, permittivity and Born charges with their ground state (20 atoms, 90 k-points, further k-points of its own for the field's response): 4.6 min on 16 vCPUs (Intel Xeon).", "pydefect, finite-size charge corrections, 28 runs: 2 to 3 s each on 4 vCPUs, summing to 67 s.", "Our DFT code, HSE06 single point of the perfect supercell for the step to the valence-band top (60 atoms, 1 k-point): 74 s on 16 vCPUs (Intel Xeon).", "Our DFT code, HSE06 single point with band edges for the step to the valence-band top (20 atoms, 28 k-points): 2.1 min on 16 vCPUs (Intel Xeon).", "Its runs, timed or not, include those on the perfect crystal, and the semilocal search for the defect's structures."]}}